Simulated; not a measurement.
{"formula": "Sc5Au4In", "space_group": "P4/mmm", "property": "orbital make-up of the electronic states", "method": {"name": "r²SCAN, with Löwdin's projections of the states", "program": "our DFT code", "known_error": "In our tests on 61 crystals, our DFT code and VASP agreed within 0.05 eV on a centre and 1 point on a share nine times in ten, but another choice of orbitals often changes a share by 10 to 60% of itself, and typically moves a centre by 0.1 eV, or by 0.3 for an early metal's d and 0.7 for a metal's p."}, "notes": ["Our DFT code projects the states on free atoms' orbitals, made orthogonal by Löwdin's method, and our own script averages over energy, so counts and shares are approximate.", "A shell's centre is the mean energy of the middle 80% of its filled states, over all its element's atoms, and its marks are the means around their 10% and 90% points. Its count includes its share of the bonds, so a formally empty shell has one too.", "Energies are from the Fermi level, and states are counted down to −12 eV, or −17 for Sc 3d, In 5s and In 5p. A shell may have gaps between its marks, so its centre is a mean and needn't be a level. Weight in a distant band can pull a mark far out, and the centre too.", "Densities of states are of both spins, and are converged to about 5%, except beside narrow peaks and in dips. Those at the Fermi level are averaged over about 0.1 eV, so beside a steep edge they take in its tail.", "The rest of the states lies in shells that aren't named, such as most elements' outer s, or in no orbital, as between the atoms. Most metals' empty p shells aren't projected on, so their neighbours' counts and shares take in part of that weight.", "The d shell of Sc is wide enough to take in part of the neighbours' states, so its weight in the filled states and at the Fermi level can be too high.", "These states are calculated without spin–orbit coupling, which would split Au 5d and In 5p."], "structure": {"cell": {"a": 3.379, "c": 17.515}, "sites": [["Sc", "1a", 0, 0, 0], ["Sc", "2g", 0, 0, 0.1938], ["Sc", "2g", 0, 0, 0.3867], ["Au", "2h", 0.5, 0.5, 0.0961], ["Au", "2h", 0.5, 0.5, 0.2922], ["In", "1d", 0.5, 0.5, 0.5]], "relaxed_in": "r²SCAN", "starting_structure": "a calculated one from the Alexandria database"}, "values": {"filled_shells": {"Sc 3d": {"electrons_per_atom": 1.9, "centre_eV": -2.32, "lower_mark_eV": -5.8, "upper_mark_eV": -0.2}, "Au 5d": {"electrons_per_atom": 9.6, "centre_eV": -5.23, "lower_mark_eV": -6.0, "upper_mark_eV": -4.1}, "In 5s": {"electrons_per_atom": 1.2, "centre_eV": -5.97, "lower_mark_eV": -8.1, "upper_mark_eV": -2.8}, "In 5p": {"electrons_per_atom": 2.6, "centre_eV": -2.57, "lower_mark_eV": -6.2, "upper_mark_eV": -0.7}}, "states_at_the_fermi_level_per_eV_per_atom": 0.63, "mean_states_per_eV_per_atom_in_ranges_from_the_fermi_level": {"−1.5 to 0 eV": 0.56, "−0.3 to 0 eV": 0.62, "0 to 0.3 eV": 0.7, "0 to 1.5 eV": 1.17}, "shares_at_the_fermi_level_percent": {"Sc 3d": 68, "Au 5d": 6, "In 5p": 4, "the rest": 22}, "states_at_the_fermi_level_per_eV_per_atom_of_its_element": {"Sc 3d": 0.85, "Au 5d": 0.092, "In 5s": 0.025, "In 5p": 0.27}}, "ground_state": {"method": "r²SCAN", "program": "our DFT code", "energy_above_hull_meV_per_atom": 13, "magnetic_order": "none"}, "notes_on_the_results": {"notes": ["Within 1.5 eV of the Fermi level the density of states, per eV and atom and averaged over about 0.1 eV, is highest (1.72) at +1.10 eV. Within 1.5 eV of the Fermi level it is lowest (0.49) at the lower end of that range."]}, "run_times": {"this_property": ["Our DFT code, r²SCAN single point with density of states (10 atoms, 363 k-points, 1,444-point k-mesh for the density of states): 24 s on 16 vCPUs (AMD EPYC)."]}}